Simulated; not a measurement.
{"formula": "CaPa2S6", "space_group": "P-31m", "property": "Bader charges", "method": {"name": "r²SCAN+rVV10, with Bader's analysis of the density", "program": "our DFT code", "known_error": "In our tests on over 100 crystals, our DFT code's and VASP's mean charges of an element differed by 0.01 e in the median, and by about 0.3 e at most, in perchlorates, where our DFT code's match a calculation with all the electrons."}, "notes": ["A Bader charge is not an oxidation state: in a salt it's usually smaller, and in an alloy it also counts how the atoms share the space.", "Our own script averages the atoms' charges, and gives any maximum of the density on a bond between two like atoms of a non-metal or metalloid to those atoms.", "The values leave out spin–orbit coupling.", "The remaining notes are on the crystal's structure and ground state.", "Few compounds of Pa have been made, so a missing competing phase is likelier than usual.", "The gap in r²SCAN+rVV10 is typically 20 to 30% too narrow, by our tests.", "With spin–orbit coupling a gap in r²SCAN+rVV10 is usually too narrow, so it needn't be nearer the real one than the gap without."], "structure": {"cell": {"a": 6.893, "c": 5.887}, "sites": [["Ca", "1a", 0, 0, 0], ["Pa", "2d", "1/3", "2/3", 0.5], ["S", "6k", 0.3569, 0, 0.2583]], "relaxed_in": "r²SCAN+rVV10", "starting_structure": "a calculated one from the Alexandria database"}, "values": {"mean_charges_e": {"Ca": 1.59, "Pa": 2.37, "S": -1.06}, "mean_basin_volumes_Å3": {"Ca": 14.6, "Pa": 18.7, "S": 31.7}}, "ground_state": {"method": "r²SCAN+rVV10", "program": "our DFT code", "energy_above_hull_meV_per_atom": 58, "magnetic_order": "none"}, "run_times": {"this_property": ["Our DFT code, r²SCAN+rVV10 single point with Bader charges (9 atoms, 192 k-points): 43 s on 4 vCPUs (Intel Xeon)."]}}